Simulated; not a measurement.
{"formula": "TiSi2", "space_group": "Fddd", "property": "relaxed structure and ground state", "method": {"name": "rev-vdW-DF2", "program": "VASP 6.6.1", "in_general": "The crystal is relaxed with density functional theory in VASP, a plane-wave PAW code, using rev-vdW-DF2, a nonlocal van der Waals functional, with spin. DFT starts from a learned potential's guess (PET-MAD or PET-OMat) where that lies near the starting structure, and from the starting structure too where the guess goes far. A few collinear magnetic orders are tried wherever a moment survives, and the relaxation keeps the starting symmetry unless such an order lowers it. All this is at 0 K, for perfectly ordered crystals, without zero-point energy, spin–orbit coupling or a Hubbard U. VASP gives the energies, forces and stresses, and our own optimiser moves the atoms and the cell, with the stress corrected for the finite cutoff."}, "values": {"volume_Å3_per_atom": 14.1, "density_g_per_cm3": 4.08, "formation_energy_eV_per_atom": -0.552, "band_gap_eV": 0.0, "magnetic_order": "none"}, "structure": {"origin_choice": 2, "cell": {"a": 4.801, "b": 8.251, "c": 8.545}, "sites": [["Ti", "8a", 0.125, 0.125, 0.125], ["Si", "16f", 0.125, 0.4613, 0.125]], "relaxed_in": "rev-vdW-DF2", "starting_structure": "a measured one from the Crystallography Open Database", "before_relaxation": {"space_group": "Fddd", "origin_choice": 2, "cell": {"a": 4.8, "b": 8.268, "c": 8.552}, "sites": [["Ti", "8a", 0.125, 0.125, 0.125], ["Si", "16f", 0.125, 0.4617, 0.125]]}}, "measured": ["Measured at an unlisted temperature: a = 4.800 Å, b = 8.268 Å and c = 8.552 Å (Materials Research Society Symposia Proceedings 646 N4.3.1, 2001; COD 1532210). The relaxed volume is 0.3% smaller. In the measured cell, the relaxed fractional coordinates put every atom within 0.01 Å of its measured place."], "notes_on_the_results": {"notes": ["Relaxed TiSi₂: space group Fddd, 6 atoms in the primitive cell, 14.10 Å³ per atom, 4.08 g/cm³", "Neighbours: Ti has 10 Si (4 at 2.55, 4 at 2.75 and 2 at 2.77 Å) and 4 Ti at 3.20 Å. Si has 5 Si (2 at 2.53, 1 at 2.70 and 2 at 2.79 Å) and 5 Ti (2 at 2.55, 2 at 2.75 and 1 at 2.77 Å).", "Formation energy: −0.552 eV per atom, from ω-Ti (space group P6/mmm; rev-vdW-DF2 puts this form 11 meV per atom lower than hcp Ti) and Si (space group Fd-3m).", "Magnetism: no moments. No lower state came from starting with parallel spins.", "Band gap (rev-vdW-DF2): none, so it is a metal. The density of states at the Fermi level, averaged over about 0.1 eV, is 0.39 per eV per atom."]}, "run_times": {"this_calculation": ["VASP, rev-vdW-DF2 single point, 4 runs (6 atoms): from 35 s (288 k-points, light settings) to 55 s (576 k-points) on 16 vCPUs (AMD EPYC), summing to 3.0 min.", "The learned potential PET-OMat, finite-difference Hessian to precondition DFT's relaxation, 2 runs (6 atoms): 9 s each on 4 vCPUs.", "VASP, rev-vdW-DF2 relaxation, 2 runs (6 atoms): 1.8 min (240 k-points, 4 steps) and 2.2 min (576 k-points, 3 steps) on 16 vCPUs (AMD EPYC).", "VASP, rev-vdW-DF2 single point with band energies (6 atoms, 8×8×8 k-mesh, bands at 223 k-points): 2.5 min on 16 vCPUs (AMD EPYC).", "Together these used 2.5 vCPU-hours."]}}